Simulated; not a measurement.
{"material": "Bi on GaN(10-10)", "family": "contacts to nitride semiconductors", "design": {"semiconductor": "GaN", "face": "(10-10)", "contact": "Bi"}, "name": "Bi on GaN(10-10)", "semiconductor": "GaN", "semiconductor_face": "(10-10)", "contact": "Bi", "contact_structure": "arsenic type", "contact_space_group": "R-3m", "spin": "none, so any magnetic order is left out", "terminating_element": null, "segregated_element": null, "method": "Periodic cells of alternating semiconductor and contact, each with two interfaces and its own orientation of the contact, which takes the strain. The learned potential PET-MAD chose each cell's endings and arrangement. Our DFT code then relaxed all but the semiconductor's middle in r²SCAN (PAW, 480 eV). A barrier joins r²SCAN's Fermi level to the bulk's HSE06 band edges through the electrostatic potential in that middle, with spin–orbit coupling in the valence edge. It and the interface energy are means of the cell's two interfaces. The interface energy is against the bulk semiconductor and the strained contact, whose strain energy is the learned potential's, at the chemical potentials given, which are in the middle of any range that is left free, and against the pure element for any added atoms. That with no reservoir has each cell at the potentials that favour it least, of those that the two crystals allow. A relaxation has settled once its forces are under 0.12 eV/Å and the next step promises under 0.03 eV, or once they are under 0.35 eV/Å and two steps have gained under 0.03 eV.", "check_against_measurements": {"summary": "This method failed its comparison with measurements on such contacts. Against published electron barriers of 13 contacts on GaN and AlN, it was 1.16 eV off (root mean square), though studies of n-type and p-type layers differ by more than that among themselves. Within one study, the difference between two contacts was 1.00 eV off, which is worse than the 0.42 eV of predicting none. AlGaN₂, BN, most compounds and interface energies are unchecked. That comparison came before the search was made to favour stoichiometric faces, and a rerun of most of its cases was still worse than predicting none. The calculated gaps of GaN and AlN are 3.15 and 5.61 eV, against a measured 3.43 (Liu et al., MRS Proceedings) and 6.02 (Physical Review B 82, 075208, 2010). So these values are this method's, and aren't known to be a real contact's.", "properties": {}}, "notes": ["every interface is clean and at 0 K; the search lets the outer 3 to 4 Å of each crystal mix, which for a reactive metal can take up most or all of the contact, as that may be only 11 Å thick", "the search is short and can miss the lowest arrangement, and the barriers have no image lowering or band bending", "the k-mesh is shifted to leave out the zone's centre, so states at a band's very edge aren't sampled; a negative barrier means that the Fermi level lies in the band, and its size is rough", "VASP supplied the band edges' small steps from the k-mesh to the true extrema, and the spin–orbit shift", "in choosing the cells, any more or less N than a stoichiometric face has was priced at whichever end of the semiconductor's range of chemical potentials favours it least"], "electron_barrier_eV": 1.17, "hole_barrier_eV": 1.98, "hse06_band_gap_eV": 3.15, "interface_energy_J_per_m2": 1.61, "interface_energy_with_no_reservoir_J_per_m2": 1.61, "values_are": "means over the cells", "cells_without_a_result": 0, "barrier_standard_error_eV": 0.16, "barrier_standard_error_is": "from the 0.27 eV by which such a contact's cells usually scatter", "chemical_potentials_against_the_elements_eV": {"Ga": -0.65, "N": -0.65, "Bi": 0.0}, "cells": [{"contact_face": "(01-12)", "contact_strains_percent": [6.1, -6.2], "area_angstrom2": 66.2, "formula": "Bi30Ga64N64", "electron_barrier_eV": 1.34, "hole_barrier_eV": 1.82, "interface_energy_J_per_m2": 1.65, "rough_electron_barriers_at_the_semiconductors_upper_and_lower_faces_from_the_field_in_its_middle_eV": [1.28, 1.4], "k_mesh": [6, 2, 1], "largest_force_eV_per_angstrom": 0.107, "relaxation_settled": true, "thickest_mixed_layer_angstrom": 0.0, "contact_atoms": 30, "contact_atoms_over_3.6_angstrom_from_the_semiconductors": 18, "structure_from_the_learned_potential": {"lattice_angstrom": [[0.0, 5.194, 0.0], [-12.754, 0.0, 0.0], [-3.246, -0.023, 38.405]], "species": ["Bi", "Bi", "Bi", "Bi", "Bi", "Bi", "N", "N", "N", "N", "Ga", "Ga", "Ga", "Ga", "Ga", "N", "Ga", "N", "Ga", "Ga", "N", "N", "Ga", "Ga", "N", "N", "N", "N", "Ga", "Ga", "N", "N", "N", "N", "Ga", "Ga", "Ga", "Ga", "Ga", "N", "Ga", "N", "Ga", "N", "Ga", "N", "Ga", "N", "Ga", "N", "Ga", "N", "Ga", "N", "Ga", "N", "Ga", "N", "Ga", "N", "Ga", "N", "Ga", "N", "Ga", "N", "Ga", "N", "Ga", "N", "Ga", "N", "Ga", "N", "Ga", "N", "Ga", "N", "Ga", "N", "Ga", "N", "Ga", "N", "Ga", "N", "Ga", "N", "Ga", "N", "Ga", "N", "Ga", "N", "Ga", "N", "Ga", "N", "Ga", "N", "Ga", "N", "Ga", "Ga", "Ga", "Ga", "N", "N", "N", "N", "Ga", "Ga", "N", "N", "Ga", "Ga", "N", "N", "N", "N", "N", "N", "Ga", "Ga", "Ga", "Ga", "Ga", "Ga", "Ga", "Ga", "N", "N", "N", "N", "Bi", "Bi", "Bi", "Bi", "Bi", "Bi", "Bi", "Bi", "Bi", "Bi", "Bi", "Bi", "Bi", "Bi", "Bi", "Bi", "Bi", "Bi", "Bi", "Bi", "Bi", "Bi", "Bi", "Bi"], "cartesian_positions_angstrom": [[-12.606, 2.913, -12.636], [-4.33, 2.77, -12.373], [-2.005, 0.804, -12.736], [-8.292, 2.745, -12.371], [-10.557, 0.712, -12.76], [-6.292, 0.443, -12.638], [-4.752, 3.239, -10.11], [-7.989, 3.247, -10.11], [-11.184, 3.228, -10.082], [-1.582, 3.228, -10.06], [-1.599, 5.096, -10.023], [-11.158, 5.104, -10.027], [-4.814, 5.169, -10.045], [-7.935, 5.172, -10.036], [-0.005, 2.599, -9.206], [-12.753, 0.643, -9.223], [-3.138, 2.595, -9.202], [-3.215, 0.641, -9.214], [-9.618, 2.599, -9.22], [-6.369, 2.596, -9.227], [-9.539, 0.644, -9.219], [-6.377, 0.652, -9.137], [0.0, 5.176, -7.349], [-3.195, 5.178, -7.337], [-9.557, 3.229, -7.363], [-6.376, 3.233, -7.38], [0.001, 3.227, -7.334], [-3.199, 3.228, -7.348], [-9.56, 5.18, -7.337], [-6.377, 5.184, -7.294], [-1.597, 0.637, -6.449], [-11.156, 0.639, -6.452], [-4.78, 0.639, -6.428], [-7.976, 0.638, -6.428], [-1.593, 2.598, -6.434], [-4.782, 2.594, -6.434], [-11.159, 2.599, -6.436], [-7.972, 2.595, -6.441], [-4.78, -0.002, -4.582], [-4.787, 3.238, -4.601], [-1.593, -0.002, -4.596], [-1.597, 3.236, -4.598], [-11.16, -0.0, -4.597], [-11.156, 3.238, -4.598], [-7.973, -0.002, -4.582], [-7.969, 3.237, -4.606], [-6.377, 2.599, -3.682], [-6.377, 0.642, -3.682], [-3.188, 2.599, -3.682], [-3.188, 0.642, -3.682], [0.0, 2.599, -3.682], [0.0, 0.642, -3.682], [-9.565, 2.599, -3.682], [-9.565, 0.642, -3.682], [-3.188, 0.002, -1.841], [-3.188, 3.239, -1.841], [0.0, 0.002, -1.841], [0.0, 3.239, -1.841], [-9.565, 0.002, -1.841], [-9.565, 3.239, -1.841], [-6.377, 0.002, -1.841], [-6.377, 3.239, -1.841], [-4.783, 2.599, -0.92], [-4.783, 0.642, -0.92], [-1.594, 2.599, -0.92], [-1.594, 0.642, -0.92], [-11.16, 2.599, -0.92], [-11.16, 0.642, -0.92], [-7.971, 2.599, -0.92], [-7.971, 0.642, -0.92], [-1.594, 0.002, 0.92], [-1.594, 3.239, 0.92], [-11.16, 0.002, 0.92], [-11.16, 3.239, 0.92], [-7.971, 0.002, 0.92], [-7.971, 3.239, 0.92], [-4.783, 0.002, 0.92], [-4.783, 3.239, 0.92], [-3.188, 2.599, 1.841], [-3.188, 0.642, 1.841], [0.0, 2.599, 1.841], [0.0, 0.642, 1.841], [-9.565, 2.599, 1.841], [-9.565, 0.642, 1.841], [-6.377, 2.599, 1.841], [-6.377, 0.642, 1.841], [0.0, 0.002, 3.682], [0.0, 3.239, 3.682], [-9.565, 0.002, 3.682], [-9.565, 3.239, 3.682], [-6.377, 0.002, 3.682], [-6.377, 3.239, 3.682], [-3.188, 0.002, 3.682], [-3.188, 3.239, 3.682], [-1.592, 2.596, 4.581], [-1.598, 0.642, 4.603], [-11.159, 2.599, 4.596], [-11.162, 0.643, 4.597], [-7.97, 2.598, 4.596], [-7.969, 0.642, 4.598], [-4.784, 2.597, 4.582], [-4.779, 0.643, 4.602], [-11.159, 5.204, 6.435], [-4.78, 5.2, 6.437], [-1.597, 5.2, 6.438], [-7.97, 5.204, 6.437], [-4.784, 3.245, 6.427], [-1.592, 3.244, 6.425], [-11.164, 3.243, 6.452], [-7.964, 3.243, 6.451], [-3.187, 2.597, 7.295], [-12.763, 2.591, 7.334], [-9.565, 0.638, 7.335], [-6.365, 0.64, 7.353], [-6.365, 2.591, 7.336], [-9.564, 2.586, 7.34], [-0.012, 0.64, 7.35], [-3.189, 0.646, 7.386], [-3.188, 3.271, 9.133], [-0.029, 3.256, 9.221], [-9.564, 3.253, 9.219], [-6.346, 3.255, 9.223], [-9.565, 5.206, 9.216], [-6.42, 5.204, 9.21], [-12.71, 5.205, 9.206], [-3.187, 5.209, 9.241], [-1.633, 2.584, 10.031], [-4.74, 2.583, 10.031], [-11.163, 2.511, 9.99], [-7.967, 2.512, 9.994], [-7.983, 0.641, 10.057], [-11.15, 0.64, 10.055], [-4.811, 0.663, 10.105], [-1.564, 0.664, 10.1], [-3.174, 2.798, 12.692], [-11.684, 2.579, 12.853], [-1.153, 0.47, 12.414], [-7.418, 2.591, 12.852], [-5.208, 0.471, 12.419], [-9.548, 0.43, 12.748], [-3.179, 3.098, 16.135], [-7.419, 3.129, 15.986], [-11.686, 3.127, 15.979], [-1.063, 5.246, 16.016], [-5.289, 5.252, 16.039], [-9.552, 5.254, 15.855], [-5.301, 0.523, 19.185], [-9.545, 0.546, 19.238], [-1.039, 0.526, 19.169], [-3.17, 2.659, 19.24], [-7.412, 2.679, 19.329], [-11.676, 2.679, 19.318], [-7.425, 3.158, 22.467], [-11.66, 3.161, 22.448], [-3.159, 3.158, 22.613], [-5.289, 5.28, 22.542], [-9.54, 5.298, 22.327], [-1.038, 5.287, 22.492]]}, "structure_relaxed_in_r2scan": {"lattice_angstrom": [[0.0, 5.194, 0.0], [-12.754, 0.0, 0.0], [-3.26, 0.523, 38.492]], "species": ["Bi", "Bi", "Bi", "Bi", "Bi", "Bi", "N", "N", "N", "N", "Ga", "Ga", "Ga", "Ga", "Ga", "N", "Ga", "N", "Ga", "Ga", "N", "N", "Ga", "Ga", "N", "N", "N", "N", "Ga", "Ga", "N", "N", "N", "N", "Ga", "Ga", "Ga", "Ga", "Ga", "N", "Ga", "N", "Ga", "N", "Ga", "N", "Ga", "N", "Ga", "N", "Ga", "N", "Ga", "N", "Ga", "N", "Ga", "N", "Ga", "N", "Ga", "N", "Ga", "N", "Ga", "N", "Ga", "N", "Ga", "N", "Ga", "N", "Ga", "N", "Ga", "N", "Ga", "N", "Ga", "N", "Ga", "N", "Ga", "N", "Ga", "N", "Ga", "N", "Ga", "N", "Ga", "N", "Ga", "N", "Ga", "N", "Ga", "N", "Ga", "N", "Ga", "N", "Ga", "Ga", "Ga", "Ga", "N", "N", "N", "N", "Ga", "Ga", "N", "N", "Ga", "Ga", "N", "N", "N", "N", "N", "N", "Ga", "Ga", "Ga", "Ga", "Ga", "Ga", "Ga", "Ga", "N", "N", "N", "N", "Bi", "Bi", "Bi", "Bi", "Bi", "Bi", "Bi", "Bi", "Bi", "Bi", "Bi", "Bi", "Bi", "Bi", "Bi", "Bi", "Bi", "Bi", "Bi", "Bi", "Bi", "Bi", "Bi", "Bi"], "cartesian_positions_angstrom": [[-12.635, 2.802, -12.689], [-4.282, 2.75, -12.398], [-2.037, 0.723, -12.778], [-8.313, 2.693, -12.375], [-10.552, 0.66, -12.77], [-6.25, 0.478, -12.67], [-4.75, 3.257, -10.109], [-7.994, 3.265, -10.105], [-11.178, 3.271, -10.042], [-1.585, 3.271, -10.032], [-1.604, 5.141, -10.076], [-11.152, 5.146, -10.082], [-4.822, 5.179, -10.047], [-7.944, 5.176, -9.993], [-0.006, 2.624, -9.22], [-12.753, 0.667, -9.227], [-3.14, 2.617, -9.206], [-3.223, 0.662, -9.211], [-9.621, 2.622, -9.212], [-6.366, 2.618, -9.234], [-9.54, 0.668, -9.195], [-6.38, 0.676, -9.126], [-0.001, 5.187, -7.378], [-3.193, 5.19, -7.354], [-9.556, 3.244, -7.343], [-6.376, 3.248, -7.37], [0.0, 3.241, -7.325], [-3.199, 3.242, -7.337], [-9.566, 5.193, -7.339], [-6.376, 5.198, -7.292], [-1.596, 0.646, -6.452], [-11.162, 0.647, -6.446], [-4.777, 0.648, -6.421], [-7.977, 0.648, -6.418], [-1.592, 2.606, -6.44], [-4.783, 2.603, -6.438], [-11.163, 2.607, -6.439], [-7.971, 2.603, -6.441], [-4.779, -0.001, -4.588], [-4.787, 3.24, -4.594], [-1.593, 0.001, -4.608], [-1.597, 3.24, -4.591], [-11.162, 0.001, -4.605], [-11.156, 3.24, -4.591], [-7.974, -0.001, -4.586], [-7.968, 3.24, -4.596], [-6.377, 2.599, -3.682], [-6.377, 0.642, -3.682], [-3.188, 2.599, -3.682], [-3.188, 0.642, -3.682], [0.0, 2.599, -3.682], [0.0, 0.642, -3.682], [-9.565, 2.599, -3.682], [-9.565, 0.642, -3.682], [-3.188, 0.002, -1.841], [-3.188, 3.239, -1.841], [0.0, 0.002, -1.841], [0.0, 3.239, -1.841], [-9.565, 0.002, -1.841], [-9.565, 3.239, -1.841], [-6.377, 0.002, -1.841], [-6.377, 3.239, -1.841], [-4.783, 2.599, -0.92], [-4.783, 0.642, -0.92], [-1.594, 2.599, -0.92], [-1.594, 0.642, -0.92], [-11.16, 2.599, -0.92], [-11.16, 0.642, -0.92], [-7.971, 2.599, -0.92], [-7.971, 0.642, -0.92], [-1.594, 0.002, 0.92], [-1.594, 3.239, 0.92], [-11.16, 0.002, 0.92], [-11.16, 3.239, 0.92], [-7.971, 0.002, 0.92], [-7.971, 3.239, 0.92], [-4.783, 0.002, 0.92], [-4.783, 3.239, 0.92], [-3.188, 2.599, 1.841], [-3.188, 0.642, 1.841], [0.0, 2.599, 1.841], [0.0, 0.642, 1.841], [-9.565, 2.599, 1.841], [-9.565, 0.642, 1.841], [-6.377, 2.599, 1.841], [-6.377, 0.642, 1.841], [0.0, 0.002, 3.682], [0.0, 3.239, 3.682], [-9.565, 0.002, 3.682], [-9.565, 3.239, 3.682], [-6.377, 0.002, 3.682], [-6.377, 3.239, 3.682], [-3.188, 0.002, 3.682], [-3.188, 3.239, 3.682], [-1.591, 2.59, 4.584], [-1.599, 0.637, 4.595], [-11.159, 2.592, 4.604], [-11.162, 0.637, 4.593], [-7.972, 2.592, 4.602], [-7.968, 0.637, 4.592], [-4.786, 2.59, 4.584], [-4.778, 0.637, 4.596], [-11.156, 5.185, 6.439], [-4.781, 5.183, 6.435], [-1.597, 5.183, 6.435], [-7.976, 5.185, 6.438], [-4.788, 3.227, 6.422], [-1.59, 3.228, 6.422], [-11.162, 3.224, 6.452], [-7.971, 3.224, 6.451], [-3.188, 2.576, 7.292], [-12.76, 2.567, 7.343], [-9.566, 0.618, 7.329], [-6.366, 0.62, 7.333], [-6.374, 2.567, 7.339], [-9.566, 2.562, 7.367], [-0.012, 0.62, 7.333], [-3.189, 0.625, 7.37], [-3.19, 3.238, 9.132], [-0.03, 3.221, 9.215], [-9.565, 3.218, 9.232], [-6.352, 3.221, 9.21], [-9.567, 5.175, 9.23], [-6.426, 5.172, 9.198], [-12.711, 5.173, 9.198], [-3.185, 5.178, 9.234], [-1.634, 2.534, 10.016], [-4.748, 2.531, 9.994], [-11.169, 2.484, 10.037], [-7.964, 2.484, 10.045], [-7.977, 0.611, 10.03], [-11.158, 0.612, 10.027], [-4.812, 0.624, 10.077], [-1.565, 0.623, 10.083], [-3.156, 2.757, 12.737], [-11.664, 2.543, 12.861], [-1.138, 0.481, 12.422], [-7.424, 2.56, 12.86], [-5.198, 0.498, 12.409], [-9.534, 0.416, 12.844], [-3.174, 3.186, 16.207], [-7.408, 3.204, 16.05], [-11.699, 3.206, 16.028], [-1.068, 5.313, 16.011], [-5.286, 5.313, 16.043], [-9.551, 5.31, 15.923], [-5.305, 0.628, 19.221], [-9.55, 0.66, 19.301], [-1.041, 0.631, 19.21], [-3.174, 2.76, 19.299], [-7.414, 2.782, 19.359], [-11.685, 2.785, 19.358], [-7.42, 3.333, 22.516], [-11.685, 3.335, 22.499], [-3.17, 3.376, 22.654], [-5.309, 5.461, 22.5], [-9.549, 5.449, 22.368], [-1.041, 5.464, 22.452]]}}, {"contact_face": "(01-12)", "contact_strains_percent": [6.1, 5.6], "area_angstrom2": 49.7, "formula": "Bi21Ga48N48", "electron_barrier_eV": 0.88, "hole_barrier_eV": 2.27, "interface_energy_J_per_m2": 1.56, "rough_electron_barriers_at_the_semiconductors_upper_and_lower_faces_from_the_field_in_its_middle_eV": [1.02, 0.74], "k_mesh": [6, 4, 1], "largest_force_eV_per_angstrom": 0.087, "relaxation_settled": true, "thickest_mixed_layer_angstrom": 0.0, "contact_atoms": 21, "contact_atoms_over_3.6_angstrom_from_the_semiconductors": 14, "structure_from_the_learned_potential": {"lattice_angstrom": [[0.0, 5.194, 0.0], [-9.565, 0.0, 0.0], [4.826, 0.322, 38.325]], "species": ["Bi", "Bi", "Bi", "Bi", "N", "N", "Ga", "N", "Ga", "Ga", "N", "Ga", "Ga", "Ga", "N", "N", "Ga", "N", "N", "N", "Ga", "Ga", "N", "N", "N", "Ga", "Ga", "Ga", "Ga", "N", "Ga", "N", "Ga", "N", "Ga", "N", "Ga", "N", "Ga", "N", "Ga", "N", "Ga", "N", "Ga", "N", "Ga", "N", "Ga", "N", "Ga", "N", "Ga", "N", "Ga", "N", "Ga", "N", "Ga", "N", "Ga", "N", "Ga", "N", "Ga", "N", "Ga", "N", "Ga", "N", "Ga", "N", "Ga", "N", "Ga", "N", "Ga", "Ga", "Ga", "N", "N", "N", "N", "N", "Ga", "Ga", "N", "Ga", "Ga", "Ga", "N", "N", "Ga", "N", "Ga", "N", "N", "N", "Ga", "Ga", "Bi", "Bi", "Bi", "Bi", "Bi", "Bi", "Bi", "Bi", "Bi", "Bi", "Bi", "Bi", "Bi", "Bi", "Bi", "Bi", "Bi"], "cartesian_positions_angstrom": [[-4.557, 2.805, -12.332], [-6.376, 0.326, -12.614], [-1.595, 1.895, -12.222], [-8.192, 2.804, -12.335], [-1.595, 3.208, -10.162], [-4.772, 3.254, -10.068], [-1.595, 5.158, -10.196], [-7.982, 3.255, -10.071], [-4.818, 5.184, -10.033], [-7.937, 5.185, -10.036], [-3.191, 0.627, -9.23], [-3.164, 2.587, -9.2], [-0.025, 2.587, -9.202], [-6.378, 2.598, -9.189], [0.001, 0.627, -9.229], [-6.378, 0.658, -9.126], [-3.185, 5.178, -7.35], [-3.184, 3.225, -7.368], [-6.377, 3.235, -7.355], [-0.005, 3.224, -7.369], [-0.003, 5.177, -7.351], [-6.378, 5.185, -7.286], [-4.77, 0.636, -6.435], [-1.594, 0.634, -6.457], [-7.985, 0.637, -6.434], [-4.777, 2.592, -6.432], [-1.594, 2.591, -6.432], [-7.977, 2.592, -6.432], [-4.779, -0.002, -4.582], [-4.783, 3.238, -4.606], [-1.594, -0.001, -4.593], [-1.594, 3.236, -4.607], [-7.974, -0.002, -4.582], [-7.972, 3.238, -4.606], [-6.377, 2.599, -3.682], [-6.377, 0.642, -3.682], [-3.188, 2.599, -3.682], [-3.188, 0.642, -3.682], [0.0, 2.599, -3.682], [0.0, 0.642, -3.682], [-3.188, 0.002, -1.841], [-3.188, 3.239, -1.841], [0.0, 0.002, -1.841], [0.0, 3.239, -1.841], [-6.377, 0.002, -1.841], [-6.377, 3.239, -1.841], [-4.783, 2.599, -0.92], [-4.783, 0.642, -0.92], [-1.594, 2.599, -0.92], [-1.594, 0.642, -0.92], [-7.971, 2.599, -0.92], [-7.971, 0.642, -0.92], [-1.594, 0.002, 0.92], [-1.594, 3.239, 0.92], [-7.971, 0.002, 0.92], [-7.971, 3.239, 0.92], [-4.783, 0.002, 0.92], [-4.783, 3.239, 0.92], [-3.188, 2.599, 1.841], [-3.188, 0.642, 1.841], [0.0, 2.599, 1.841], [0.0, 0.642, 1.841], [-6.377, 2.599, 1.841], [-6.377, 0.642, 1.841], [0.0, 0.002, 3.682], [0.0, 3.239, 3.682], [-6.377, 0.002, 3.682], [-6.377, 3.239, 3.682], [-3.188, 0.002, 3.682], [-3.188, 3.239, 3.682], [-1.594, 2.599, 4.589], [-1.595, 0.643, 4.603], [-7.97, 2.599, 4.591], [-7.971, 0.643, 4.604], [-4.783, 2.599, 4.591], [-4.784, 0.643, 4.604], [-1.594, 5.196, 6.432], [-7.968, 5.196, 6.435], [-4.785, 5.196, 6.435], [-4.785, 3.241, 6.438], [-1.593, 3.242, 6.436], [-7.968, 3.241, 6.438], [-3.189, 0.644, 7.358], [-9.564, 0.644, 7.359], [-3.19, 2.599, 7.334], [-9.562, 2.599, 7.335], [-6.377, 0.641, 7.369], [-6.376, 2.596, 7.346], [-3.194, 5.212, 9.191], [-9.56, 5.211, 9.192], [-3.191, 3.245, 9.182], [-9.563, 3.244, 9.182], [-6.377, 5.206, 9.208], [-6.376, 3.24, 9.192], [-1.594, 2.613, 10.1], [-1.594, 0.669, 10.117], [-4.78, 0.66, 10.138], [-7.974, 0.658, 10.14], [-4.783, 2.616, 10.143], [-7.969, 2.616, 10.144], [-1.596, 4.67, 12.13], [-4.745, 4.646, 12.156], [-8.008, 4.64, 12.154], [-6.368, 1.94, 13.879], [-1.524, 1.961, 14.369], [-4.152, 3.074, 15.926], [-8.496, 3.119, 15.995], [-1.548, 4.97, 16.456], [-6.3, 5.422, 16.377], [-6.36, 6.467, 19.646], [-1.574, 6.638, 19.295], [-4.06, 3.332, 19.452], [-8.656, 3.332, 19.465], [-8.768, 3.94, 22.514], [-3.946, 3.937, 22.501], [-6.356, 5.877, 22.724], [-1.576, 5.928, 22.317]]}, "structure_relaxed_in_r2scan": {"lattice_angstrom": [[0.0, 5.194, 0.0], [-9.565, 0.0, 0.0], [4.796, 0.498, 38.28]], "species": ["Bi", "Bi", "Bi", "Bi", "N", "N", "Ga", "N", "Ga", "Ga", "N", "Ga", "Ga", "Ga", "N", "N", "Ga", "N", "N", "N", "Ga", "Ga", "N", "N", "N", "Ga", "Ga", "Ga", "Ga", "N", "Ga", "N", "Ga", "N", "Ga", "N", "Ga", "N", "Ga", "N", "Ga", "N", "Ga", "N", "Ga", "N", "Ga", "N", "Ga", "N", "Ga", "N", "Ga", "N", "Ga", "N", "Ga", "N", "Ga", "N", "Ga", "N", "Ga", "N", "Ga", "N", "Ga", "N", "Ga", "N", "Ga", "N", "Ga", "N", "Ga", "N", "Ga", "Ga", "Ga", "N", "N", "N", "N", "N", "Ga", "Ga", "N", "Ga", "Ga", "Ga", "N", "N", "Ga", "N", "Ga", "N", "N", "N", "Ga", "Ga", "Bi", "Bi", "Bi", "Bi", "Bi", "Bi", "Bi", "Bi", "Bi", "Bi", "Bi", "Bi", "Bi", "Bi", "Bi", "Bi", "Bi"], "cartesian_positions_angstrom": [[-4.514, 2.877, -12.335], [-6.379, 0.389, -12.608], [-1.595, 1.765, -12.328], [-8.242, 2.878, -12.335], [-1.595, 3.21, -10.176], [-4.773, 3.269, -10.054], [-1.594, 5.151, -10.224], [-7.981, 3.269, -10.055], [-4.824, 5.193, -10.03], [-7.93, 5.193, -10.03], [-3.192, 0.637, -9.231], [-3.152, 2.598, -9.218], [-0.037, 2.598, -9.218], [-6.377, 2.62, -9.183], [0.003, 0.637, -9.231], [-6.377, 0.681, -9.108], [-3.186, 5.186, -7.367], [-3.184, 3.233, -7.365], [-6.377, 3.25, -7.337], [-0.005, 3.233, -7.365], [-0.002, 5.186, -7.367], [-6.377, 5.199, -7.284], [-4.766, 0.645, -6.425], [-1.594, 0.641, -6.456], [-7.988, 0.645, -6.425], [-4.775, 2.6, -6.436], [-1.594, 2.598, -6.44], [-7.979, 2.6, -6.436], [-4.778, -0.0, -4.587], [-4.781, 3.24, -4.598], [-1.594, 0.002, -4.603], [-1.594, 3.239, -4.603], [-7.976, -0.0, -4.587], [-7.972, 3.24, -4.598], [-6.377, 2.599, -3.682], [-6.377, 0.642, -3.682], [-3.188, 2.599, -3.682], [-3.188, 0.642, -3.682], [0.0, 2.599, -3.682], [0.0, 0.642, -3.682], [-3.188, 0.002, -1.841], [-3.188, 3.239, -1.841], [0.0, 0.002, -1.841], [0.0, 3.239, -1.841], [-6.377, 0.002, -1.841], [-6.377, 3.239, -1.841], [-4.783, 2.599, -0.92], [-4.783, 0.642, -0.92], [-1.594, 2.599, -0.92], [-1.594, 0.642, -0.92], [-7.971, 2.599, -0.92], [-7.971, 0.642, -0.92], [-1.594, 0.002, 0.92], [-1.594, 3.239, 0.92], [-7.971, 0.002, 0.92], [-7.971, 3.239, 0.92], [-4.783, 0.002, 0.92], [-4.783, 3.239, 0.92], [-3.188, 2.599, 1.841], [-3.188, 0.642, 1.841], [0.0, 2.599, 1.841], [0.0, 0.642, 1.841], [-6.377, 2.599, 1.841], [-6.377, 0.642, 1.841], [0.0, 0.002, 3.682], [0.0, 3.239, 3.682], [-6.377, 0.002, 3.682], [-6.377, 3.239, 3.682], [-3.188, 0.002, 3.682], [-3.188, 3.239, 3.682], [-1.594, 2.597, 4.596], [-1.594, 0.642, 4.599], [-7.97, 2.597, 4.596], [-7.97, 0.641, 4.6], [-4.783, 2.597, 4.597], [-4.783, 0.641, 4.6], [-1.595, 5.19, 6.436], [-7.968, 5.19, 6.438], [-4.787, 5.191, 6.438], [-4.786, 3.237, 6.434], [-1.595, 3.236, 6.434], [-7.969, 3.237, 6.434], [-3.19, 0.639, 7.352], [-9.564, 0.639, 7.352], [-3.191, 2.594, 7.348], [-9.563, 2.594, 7.348], [-6.378, 0.638, 7.366], [-6.378, 2.595, 7.358], [-3.196, 5.198, 9.19], [-9.561, 5.198, 9.19], [-3.194, 3.234, 9.182], [-9.562, 3.234, 9.182], [-6.377, 5.198, 9.212], [-6.378, 3.235, 9.195], [-1.595, 2.611, 10.148], [-1.595, 0.651, 10.114], [-4.78, 0.648, 10.142], [-7.976, 0.649, 10.143], [-4.784, 2.609, 10.165], [-7.972, 2.611, 10.166], [-1.599, 4.631, 12.095], [-4.728, 4.634, 12.161], [-8.033, 4.642, 12.158], [-6.377, 1.998, 13.774], [-1.51, 2.082, 14.465], [-4.207, 3.116, 15.859], [-8.433, 3.138, 15.94], [-1.539, 4.933, 16.395], [-6.304, 5.623, 16.363], [-6.364, 6.504, 19.671], [-1.579, 6.6, 19.267], [-4.032, 3.362, 19.43], [-8.697, 3.363, 19.446], [-8.794, 3.901, 22.476], [-3.936, 3.896, 22.46], [-6.362, 5.866, 22.732], [-1.583, 5.927, 22.291]]}}, {"contact_face": "(01-12)", "contact_strains_percent": [5.6, -5.7], "area_angstrom2": 66.2, "formula": "Bi32Ga64N64", "electron_barrier_eV": 1.29, "hole_barrier_eV": 1.87, "interface_energy_J_per_m2": 1.62, "k_mesh": [4, 4, 1], "largest_force_eV_per_angstrom": 0.07, "relaxation_settled": true, "thickest_mixed_layer_angstrom": 0.0, "contact_atoms": 32, "contact_atoms_over_3.6_angstrom_from_the_semiconductors": 24, "structure_from_the_learned_potential": {"lattice_angstrom": [[-6.377, 0.0, 0.0], [-3.188, -10.388, 0.0], [-1.357, 4.524, 40.388]], "species": ["Bi", "Bi", "Bi", "Bi", "Bi", "Bi", "Bi", "Ga", "N", "Ga", "Ga", "Ga", "N", "N", "N", "N", "Ga", "N", "Ga", "Ga", "N", "Ga", "N", "Ga", "Ga", "N", "N", "Ga", "Ga", "N", "N", "N", "N", "N", "N", "Ga", "Ga", "Ga", "Ga", "Ga", "N", "Ga", "N", "Ga", "N", "Ga", "N", "Ga", "N", "Ga", "N", "Ga", "N", "Ga", "N", "Ga", "N", "Ga", "N", "Ga", "N", "Ga", "N", "Ga", "N", "Ga", "N", "Ga", "N", "Ga", "N", "Ga", "N", "Ga", "N", "Ga", "N", "Ga", "N", "Ga", "N", "Ga", "N", "Ga", "N", "Ga", "N", "Ga", "N", "Ga", "N", "Ga", "N", "Ga", "N", "Ga", "N", "Ga", "N", "Ga", "N", "Ga", "N", "Ga", "Ga", "Ga", "Ga", "N", "N", "N", "N", "N", "N", "Ga", "N", "Ga", "N", "Ga", "Ga", "N", "Ga", "Ga", "N", "N", "N", "Ga", "Ga", "N", "Ga", "N", "N", "Ga", "N", "Ga", "Ga", "Bi", "Bi", "Bi", "Bi", "Bi", "Bi", "Bi", "Bi", "Bi", "Bi", "Bi", "Bi", "Bi", "Bi", "Bi", "Bi", "Bi", "Bi", "Bi", "Bi", "Bi", "Bi", "Bi", "Bi", "Bi"], "cartesian_positions_angstrom": [[-3.424, -5.402, -14.471], [-4.908, -0.639, -14.241], [-6.543, -5.963, -14.218], [-8.02, -8.472, -12.217], [-4.775, -3.18, -12.156], [-1.626, -3.166, -12.153], [-4.748, -8.365, -12.131], [-7.977, -5.186, -10.167], [-4.781, -7.16, -10.149], [-4.783, 0.0, -10.113], [-1.593, 0.005, -10.126], [-4.785, -5.214, -10.088], [-4.785, -1.941, -10.118], [-7.972, -7.125, -10.12], [-1.596, -1.95, -10.13], [-6.378, -4.56, -9.192], [-3.166, -7.787, -9.205], [-3.196, -4.56, -9.188], [-6.398, -7.787, -9.211], [-6.378, -2.592, -9.202], [-3.188, -9.753, -9.174], [-3.192, -2.59, -9.2], [-6.378, -9.753, -9.179], [-6.38, -5.201, -7.344], [-3.188, -5.201, -7.342], [-3.192, -7.154, -7.362], [-6.374, -7.155, -7.366], [-6.377, -0.007, -7.336], [-3.188, -0.006, -7.339], [-6.379, -1.962, -7.359], [-3.189, -1.961, -7.359], [-1.596, -4.556, -6.438], [-4.785, -4.556, -6.437], [-7.971, -9.749, -6.434], [-4.783, -9.751, -6.434], [-7.97, -7.792, -6.439], [-4.783, -7.795, -6.438], [-1.595, -2.6, -6.436], [-4.783, -2.601, -6.436], [-1.594, -5.195, -4.592], [-7.971, -7.15, -4.605], [-4.783, -5.195, -4.592], [-4.783, -7.151, -4.604], [-7.971, -10.388, -4.591], [-4.783, -1.957, -4.603], [-4.782, -10.389, -4.59], [-1.594, -1.957, -4.602], [-3.188, -7.789, -3.682], [-3.188, -9.746, -3.682], [-6.377, -7.789, -3.682], [-6.377, -9.746, -3.682], [-6.377, -2.595, -3.682], [-6.377, -4.552, -3.682], [-3.188, -2.595, -3.682], [-3.188, -4.552, -3.682], [-6.377, -5.192, -1.841], [-6.377, -7.148, -1.841], [-3.188, -5.192, -1.841], [-3.188, -7.148, -1.841], [-6.377, -10.386, -1.841], [-3.188, -1.955, -1.841], [-3.188, -10.386, -1.841], [-6.377, -1.955, -1.841], [-7.971, -7.789, -0.92], [-7.971, -9.746, -0.92], [-4.783, -7.789, -0.92], [-4.783, -9.746, -0.92], [-4.783, -2.595, -0.92], [-4.783, -4.552, -0.92], [-1.594, -2.595, -0.92], [-1.594, -4.552, -0.92], [-4.783, -5.192, 0.92], [-4.783, -7.148, 0.92], [-1.594, -5.192, 0.92], [-7.971, -7.148, 0.92], [-4.783, -10.386, 0.92], [-1.594, -1.955, 0.92], [-7.971, -10.386, 0.92], [-4.783, -1.955, 0.92], [-6.377, -7.789, 1.841], [-6.377, -9.746, 1.841], [-3.188, -7.789, 1.841], [-3.188, -9.746, 1.841], [-3.188, -2.595, 1.841], [-3.188, -4.552, 1.841], [-6.377, -2.595, 1.841], [-6.377, -4.552, 1.841], [-3.188, -5.192, 3.682], [-3.188, -7.148, 3.682], [-6.377, -5.192, 3.682], [-6.377, -7.148, 3.682], [-3.188, -10.386, 3.682], [-6.377, -1.955, 3.682], [-6.377, -10.386, 3.682], [-3.188, -1.955, 3.682], [-4.783, -7.791, 4.592], [-4.783, -9.746, 4.604], [-7.97, -7.79, 4.591], [-7.971, -9.746, 4.605], [-1.594, -2.596, 4.59], [-1.594, -4.551, 4.602], [-4.782, -2.595, 4.59], [-4.783, -4.55, 4.602], [-7.97, -5.192, 6.432], [-4.783, -5.194, 6.432], [-4.781, 0.007, 6.44], [-1.594, 0.003, 6.44], [-1.595, -1.953, 6.436], [-4.782, -1.95, 6.437], [-7.971, -7.147, 6.439], [-4.784, -7.149, 6.438], [-6.376, -4.551, 7.357], [-3.189, -4.547, 7.353], [-6.376, -2.596, 7.33], [-3.192, -9.747, 7.361], [-3.189, -2.592, 7.335], [-6.372, -9.748, 7.368], [-3.187, -7.796, 7.337], [-6.379, -7.795, 7.343], [-6.379, -1.946, 9.18], [-3.185, -5.185, 9.186], [-6.379, -5.187, 9.195], [-3.192, -1.944, 9.193], [-3.194, -7.144, 9.182], [-6.379, -7.145, 9.193], [-6.346, 0.03, 9.213], [-3.214, 0.03, 9.225], [-4.78, -4.536, 10.108], [-4.788, -2.596, 10.101], [-1.595, -4.532, 10.104], [-4.778, -9.729, 10.14], [-1.594, -2.604, 10.074], [-7.97, -9.716, 10.124], [-4.784, -7.79, 10.088], [-7.978, -7.794, 10.151], [-4.718, -5.715, 12.148], [-8.02, -5.768, 12.173], [-4.896, -0.826, 12.318], [-1.531, -0.536, 12.137], [-7.833, -8.461, 14.13], [-5.945, -3.349, 14.042], [-4.802, -8.502, 14.267], [-4.696, -10.252, 16.929], [-7.871, -6.856, 16.994], [-4.525, -3.365, 16.748], [-1.451, -2.928, 16.714], [-7.961, -9.934, 16.976], [-4.597, -6.428, 16.939], [-1.457, -3.266, 19.918], [-7.937, -10.22, 20.149], [-4.646, -6.722, 20.092], [-7.813, -6.271, 20.197], [-4.734, -2.846, 20.22], [-4.713, -9.75, 20.189], [-7.76, -6.478, 23.59], [-4.683, -3.078, 23.369], [-4.739, -10.012, 23.423], [-7.853, -9.564, 23.366], [-4.68, -6.16, 23.51], [-1.582, -2.702, 23.298]]}, "structure_relaxed_in_r2scan": {"lattice_angstrom": [[-6.377, 0.0, 0.0], [-3.188, -10.388, 0.0], [-1.284, 4.167, 40.777]], "species": ["Bi", "Bi", "Bi", "Bi", "Bi", "Bi", "Bi", "Ga", "N", "Ga", "Ga", "Ga", "N", "N", "N", "N", "Ga", "N", "Ga", "Ga", "N", "Ga", "N", "Ga", "Ga", "N", "N", "Ga", "Ga", "N", "N", "N", "N", "N", "N", "Ga", "Ga", "Ga", "Ga", "Ga", "N", "Ga", "N", "Ga", "N", "Ga", "N", "Ga", "N", "Ga", "N", "Ga", "N", "Ga", "N", "Ga", "N", "Ga", "N", "Ga", "N", "Ga", "N", "Ga", "N", "Ga", "N", "Ga", "N", "Ga", "N", "Ga", "N", "Ga", "N", "Ga", "N", "Ga", "N", "Ga", "N", "Ga", "N", "Ga", "N", "Ga", "N", "Ga", "N", "Ga", "N", "Ga", "N", "Ga", "N", "Ga", "N", "Ga", "N", "Ga", "N", "Ga", "N", "Ga", "Ga", "Ga", "Ga", "N", "N", "N", "N", "N", "N", "Ga", "N", "Ga", "N", "Ga", "Ga", "N", "Ga", "Ga", "N", "N", "N", "Ga", "Ga", "N", "Ga", "N", "N", "Ga", "N", "Ga", "Ga", "Bi", "Bi", "Bi", "Bi", "Bi", "Bi", "Bi", "Bi", "Bi", "Bi", "Bi", "Bi", "Bi", "Bi", "Bi", "Bi", "Bi", "Bi", "Bi", "Bi", "Bi", "Bi", "Bi", "Bi", "Bi"], "cartesian_positions_angstrom": [[-3.306, -5.663, -14.574], [-5.043, -0.62, -14.275], [-6.505, -5.645, -14.487], [-7.968, -8.472, -12.199], [-4.795, -3.111, -12.126], [-1.597, -3.142, -12.146], [-4.776, -8.366, -12.131], [-7.974, -5.17, -10.192], [-4.781, -7.148, -10.153], [-4.781, 0.032, -10.152], [-1.593, 0.024, -10.156], [-4.784, -5.201, -10.098], [-4.783, -1.93, -10.125], [-7.97, -7.109, -10.126], [-1.596, -1.937, -10.131], [-6.376, -4.541, -9.192], [-3.166, -7.776, -9.21], [-3.193, -4.54, -9.19], [-6.397, -7.776, -9.211], [-6.38, -2.573, -9.197], [-3.188, -9.739, -9.176], [-3.188, -2.573, -9.196], [-6.374, -9.738, -9.176], [-6.379, -5.194, -7.354], [-3.188, -5.194, -7.354], [-3.192, -7.147, -7.359], [-6.372, -7.147, -7.359], [-6.377, 0.003, -7.352], [-3.187, 0.003, -7.352], [-6.377, -1.956, -7.35], [-3.189, -1.956, -7.35], [-1.595, -4.552, -6.439], [-4.783, -4.553, -6.436], [-7.97, -9.745, -6.433], [-4.782, -9.747, -6.431], [-7.971, -7.791, -6.443], [-4.782, -7.793, -6.44], [-1.594, -2.596, -6.436], [-4.783, -2.598, -6.435], [-1.594, -5.193, -4.598], [-7.971, -7.147, -4.602], [-4.783, -5.193, -4.598], [-4.783, -7.147, -4.599], [-7.971, -10.385, -4.598], [-4.783, -1.953, -4.597], [-4.783, -10.385, -4.597], [-1.594, -1.954, -4.598], [-3.188, -7.789, -3.682], [-3.188, -9.746, -3.682], [-6.377, -7.789, -3.682], [-6.377, -9.746, -3.682], [-6.377, -2.595, -3.682], [-6.377, -4.552, -3.682], [-3.188, -2.595, -3.682], [-3.188, -4.552, -3.682], [-6.377, -5.192, -1.841], [-6.377, -7.148, -1.841], [-3.188, -5.192, -1.841], [-3.188, -7.148, -1.841], [-6.377, -10.386, -1.841], [-3.188, -1.955, -1.841], [-3.188, -10.386, -1.841], [-6.377, -1.955, -1.841], [-7.971, -7.789, -0.92], [-7.971, -9.746, -0.92], [-4.783, -7.789, -0.92], [-4.783, -9.746, -0.92], [-4.783, -2.595, -0.92], [-4.783, -4.552, -0.92], [-1.594, -2.595, -0.92], [-1.594, -4.552, -0.92], [-4.783, -5.192, 0.92], [-4.783, -7.148, 0.92], [-1.594, -5.192, 0.92], [-7.971, -7.148, 0.92], [-4.783, -10.386, 0.92], [-1.594, -1.955, 0.92], [-7.971, -10.386, 0.92], [-4.783, -1.955, 0.92], [-6.377, -7.789, 1.841], [-6.377, -9.746, 1.841], [-3.188, -7.789, 1.841], [-3.188, -9.746, 1.841], [-3.188, -2.595, 1.841], [-3.188, -4.552, 1.841], [-6.377, -2.595, 1.841], [-6.377, -4.552, 1.841], [-3.188, -5.192, 3.682], [-3.188, -7.148, 3.682], [-6.377, -5.192, 3.682], [-6.377, -7.148, 3.682], [-3.188, -10.386, 3.682], [-6.377, -1.955, 3.682], [-6.377, -10.386, 3.682], [-3.188, -1.955, 3.682], [-4.783, -7.79, 4.597], [-4.783, -9.746, 4.601], [-7.971, -7.79, 4.597], [-7.971, -9.746, 4.603], [-1.595, -2.596, 4.595], [-1.594, -4.551, 4.599], [-4.782, -2.595, 4.594], [-4.782, -4.55, 4.598], [-7.97, -5.196, 6.437], [-4.782, -5.196, 6.435], [-4.782, 0.004, 6.443], [-1.594, 0.002, 6.441], [-1.595, -1.954, 6.434], [-4.78, -1.953, 6.434], [-7.971, -7.15, 6.434], [-4.782, -7.149, 6.434], [-6.375, -4.551, 7.351], [-3.188, -4.55, 7.353], [-6.376, -2.596, 7.34], [-3.191, -9.744, 7.361], [-3.188, -2.596, 7.347], [-6.374, -9.745, 7.361], [-3.188, -7.788, 7.355], [-6.376, -7.789, 7.355], [-6.375, -1.939, 9.175], [-3.188, -5.187, 9.198], [-6.374, -5.188, 9.196], [-3.186, -1.94, 9.19], [-3.189, -7.146, 9.185], [-6.374, -7.145, 9.185], [-6.366, 0.033, 9.214], [-3.2, 0.033, 9.214], [-4.782, -4.534, 10.122], [-4.786, -2.598, 10.108], [-1.591, -4.533, 10.117], [-4.786, -9.733, 10.156], [-1.587, -2.598, 10.106], [-7.969, -9.717, 10.139], [-4.782, -7.765, 10.165], [-7.97, -7.766, 10.177], [-4.781, -5.773, 12.157], [-7.96, -5.744, 12.158], [-4.83, -0.648, 12.193], [-1.578, -0.568, 12.14], [-7.854, -8.421, 14.269], [-6.113, -3.104, 14.102], [-4.646, -8.404, 14.344], [-4.609, -10.111, 17.067], [-7.776, -6.645, 17.152], [-4.567, -3.268, 16.697], [-1.346, -2.836, 16.67], [-7.805, -9.774, 17.098], [-4.596, -6.393, 17.088], [-1.401, -3.269, 20.237], [-7.781, -10.199, 20.374], [-4.585, -6.711, 20.298], [-7.788, -6.35, 20.331], [-4.596, -2.911, 20.294], [-4.614, -9.829, 20.302], [-7.816, -6.878, 23.98], [-4.592, -3.323, 23.484], [-4.6, -10.266, 23.638], [-7.811, -9.996, 23.653], [-4.61, -6.489, 23.833], [-1.401, -3.017, 23.439]]}}], "run_times": ["structure search with the learned potential PET-MAD, 3 runs (117 to 160 atoms): 579 to 715 s each on 16 vCPUs (AMD EPYC).", "r²SCAN relaxation in our DFT code, 3 runs (117 to 160 atoms): 174 to 535 s each on 16 vCPUs (AMD EPYC, Intel Xeon).", "r²SCAN single point in our DFT code (158 atoms): 529 s on 16 vCPUs (AMD EPYC).", "r²SCAN single point in our DFT code, 2 runs (117 to 160 atoms): 213 to 215 s each on 16 vCPUs (AMD EPYC, Intel Xeon)."]}